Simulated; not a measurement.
{"material": "amorphous Si₈Se₇₈Te₁₄", "family": "infrared chalcogenide glasses", "design": {"base": "Se", "second": "Si", "second_percent": 8, "third": "Te", "third_percent": 14, "fourth": null, "fourth_percent": 0}, "nominal_atomic_percent": {"Se": 78.0, "Si": 8.0, "Te": 14.0}, "method": "One cell of this glass, which learned potentials quenched from the melt and DFT then relaxed. One cell's values scatter about the glass's. The melts were cooled under a load, which was chosen to bring six trial glasses near their measured densities. So fast a quench leaves more disorder than a real glass has, and the composition may really crystallise or unmix. VASP then calculated the cells in r²SCAN+rVV10 at one k-point, without spin. A learned potential proposes how the ions follow a strain or a field, and directions in which it slides are pinned. That can leave one cell's modulus a fifth too high. The moduli are Voigt's averages, an upper bound. Neighbours are counted within 0.4 Å of the sum of their covalent radii but not across four-membered rings, and their means are over the atoms. The mean bond length averages each kind of bond's median. The formation energy is from the elements' crystals and molecules, with no correction. The electrons' responses are plain r²SCAN's. The spectrum is of independent electrons on a finer mesh, with the empty bands raised by HSE06's shift. Tauc's line is fitted where α is 100,000 to 400,000 per cm. The index is at 1550 nm, from that spectrum alone. The index leaves out the defects' absorption, below the Tauc gap or under 0.25 eV in r²SCAN. A nearly gapless cell's index can be a fifth from the others'.", "check_against_measurements": {"summary": "Against measurements on chalcogenide films and glasses, this method's mean error, and its root-mean-square error in a change, were: density 3% low and 4% (32 cases, and 1 with no value); Young's modulus 14% low and 20% (32 cases); index 7% high and 11% (18 cases); dielectric constant κ 4% high and 24% (8 cases, and 2 with no value); Tauc gap 22% low and 29% (27 cases). Over amorphous materials of all sorts, they were 1% high and 2% for 50 bond lengths, and 1% high and 13% for 53 coordination numbers. Between like materials the Tauc gap did no better than predicting no change. There were too few cases to judge dielectric constant κ. No formation energy or thermal conductivity was compared.", "properties": {"density": {"bar": "met", "least_change_taken_as_resolved": "10%"}, "Young's modulus": {"bar": "missed, with an error in a change of 20%, against a bar of 13% and 44% for predicting no change", "least_change_taken_as_resolved": "22%"}, "refractive index": {"bar": "missed, with an error in a change of 11%, against a bar of 3.5% and 22% for predicting no change", "least_change_taken_as_resolved": "13%"}, "mean bond length": {"bar": "missed, with an error in a change of 2.7% among films, against a bar of 2% and 22% for predicting no change", "least_change_taken_as_resolved": "4%"}, "mean coordination number": {"bar": "missed, with an error in a change of 13% (15% among films), against a bar of 10% and 69% for predicting no change", "least_change_taken_as_resolved": "17%"}}, "failed": {"Tauc gap, between like materials": "an error in a change of 29%, against a bar of 9% and 24% for predicting no change"}}, "atoms_in_the_cell": {"Se": 78, "Si": 8, "Te": 14}, "density_g_per_cm3": 4.17, "youngs_modulus_gpa": 12.815, "mean_coordination": 2.18, "mean_bond_length_angstrom": 2.395, "formation_energy_ev_per_atom": -0.022, "bulk_modulus_gpa": 9.971, "shear_modulus_gpa": 4.983, "failures": [], "structure_from_the_learned_potential": {"cubic_cell_side_angstrom": 14.622, "positions_angstrom": {"Se": [[8.845, 1.061, 12.821], [11.342, 14.167, 9.112], [4.591, 1.556, 7.159], [6.153, 7.064, 11.398], [10.099, 11.39, 5.711], [8.073, 3.64, 7.668], [6.073, 13.107, 8.602], [2.382, 6.307, 8.417], [11.232, 9.174, 3.225], [3.726, 10.648, 2.395], [14.373, 2.775, 13.63], [0.415, 8.581, 13.82], [3.105, 4.78, 13.229], [2.194, 3.248, 5.103], [10.35, 7.725, 9.99], [6.568, 10.6, 11.918], [0.19, 11.236, 3.675], [1.651, 10.49, 8.368], [7.225, 9.573, 2.76], [8.856, 5.516, 6.476], [10.908, 4.323, 3.463], [11.718, 12.422, 2.302], [14.303, 7.048, 2.618], [6.044, 1.807, 3.301], [9.402, 12.951, 8.757], [9.624, 9.335, 8.516], [9.175, 3.404, 1.142], [5.968, 4.801, 10.758], [1.944, 4.017, 8.781], [0.176, 14.09, 8.514], [5.413, 10.247, 13.928], [5.414, 4.038, 3.336], [12.148, 1.619, 1.948], [10.56, 10.347, 14.071], [12.808, 10.939, 8.3], [14.304, 3.844, 8.264], [7.175, 7.685, 4.144], [0.733, 11.669, 0.19], [8.109, 4.156, 9.95], [6.207, 9.161, 8.472], [4.208, 4.436, 5.327], [9.817, 11.963, 0.973], [14.35, 6.407, 13.139], [6.631, 13.107, 2.594], [4.107, 6.496, 14.572], [3.142, 1.088, 5.365], [5.643, 1.403, 11.026], [4.702, 8.409, 10.186], [14.194, 0.265, 5.038], [7.741, 10.968, 5.669], [14.069, 8.096, 6.22], [11.854, 2.487, 10.777], [11.117, 5.792, 6.959], [5.53, 14.127, 14.008], [1.535, 13.978, 13.957], [1.855, 7.914, 2.82], [1.624, 5.928, 11.871], [2.726, 13.978, 2.503], [4.687, 12.826, 5.443], [7.762, 14.514, 9.561], [14.472, 11.811, 11.451], [1.088, 0.649, 10.501], [11.405, 5.869, 1.711], [4.894, 9.518, 6.594], [2.601, 1.477, 12.775], [8.21, 14.54, 5.828], [5.033, 7.674, 5.137], [3.3, 6.168, 2.14], [3.533, 12.657, 11.274], [8.024, 12.385, 12.435], [4.114, 14.409, 8.622], [14.501, 4.305, 0.783], [12.22, 8.602, 11.09], [5.822, 3.047, 14.356], [9.904, 7.607, 2.17], [14.165, 7.815, 9.966], [11.876, 0.008, 5.449], [11.382, 1.171, 7.407]], "Si": [[0.025, 11.937, 9.181], [1.783, 11.885, 2.167], [4.236, 0.01, 12.202], [1.42, 13.403, 11.775], [4.455, 12.643, 3.174], [6.907, 12.94, 4.878], [14.34, 9.256, 8.149], [6.612, 1.299, 13.108]], "Te": [[14.393, 2.571, 2.747], [6.604, 8.371, 0.528], [8.975, 0.83, 0.796], [12.861, 4.752, 10.154], [1.78, 6.93, 6.017], [0.747, 12.707, 5.704], [7.823, 4.487, 13.918], [13.115, 14.046, 0.98], [10.287, 11.553, 11.752], [10.67, 8.903, 6.009], [13.293, 8.856, 1.086], [8.519, 1.648, 3.936], [12.658, 4.4, 5.243], [11.838, 2.595, 13.31]]}}, "structure_relaxed_by_dft": {"cubic_cell_side_angstrom": 14.818, "positions_angstrom": {"Se": [[8.913, 1.165, 13.07], [11.356, 14.271, 9.022], [4.565, 1.662, 7.271], [6.359, 7.255, 11.393], [10.203, 11.549, 5.742], [8.764, 3.557, 8.25], [6.05, 13.337, 8.606], [2.263, 6.196, 8.552], [11.453, 9.15, 3.342], [3.81, 10.824, 2.475], [14.54, 2.906, 13.756], [0.341, 8.732, 14.047], [2.997, 4.961, 13.327], [2.266, 3.303, 5.147], [10.453, 7.842, 10.093], [6.753, 10.779, 12.087], [0.257, 11.462, 3.694], [1.638, 10.579, 8.483], [7.424, 9.685, 2.702], [9.285, 5.385, 6.861], [11.22, 4.294, 3.562], [11.938, 12.534, 2.408], [14.569, 7.174, 2.671], [6.078, 1.824, 3.349], [9.399, 13.06, 8.711], [9.694, 9.45, 8.632], [9.243, 3.388, 1.339], [6.251, 4.933, 10.885], [1.675, 3.926, 8.923], [0.071, 14.18, 8.645], [5.466, 10.4, 14.014], [5.427, 4.058, 3.251], [12.431, 1.529, 1.871], [10.61, 10.415, 14.468], [12.98, 11.045, 8.438], [14.223, 3.757, 8.488], [7.158, 7.812, 4.078], [0.898, 11.796, 0.14], [8.473, 4.266, 10.479], [6.192, 9.402, 8.383], [4.268, 4.531, 5.258], [9.967, 12.058, 1.202], [14.424, 6.565, 13.394], [6.688, 13.324, 2.611], [4.087, 6.614, 14.634], [3.193, 1.138, 5.405], [5.709, 1.46, 11.209], [4.837, 8.459, 10.124], [14.419, 0.292, 5.095], [7.83, 11.153, 5.692], [14.299, 8.182, 6.287], [11.741, 2.605, 11.113], [11.529, 5.995, 7.02], [5.547, 14.486, 14.238], [1.519, 14.24, 14.086], [1.982, 7.921, 2.825], [1.453, 6.129, 12.036], [2.797, 14.161, 2.504], [4.789, 13.071, 5.494], [7.799, 14.542, 9.716], [14.76, 11.924, 11.605], [1.057, 0.583, 10.553], [11.637, 5.879, 1.839], [4.839, 9.662, 6.519], [2.56, 1.501, 12.89], [8.343, 14.73, 5.81], [5.012, 7.834, 5.035], [3.334, 6.174, 2.0], [3.624, 12.901, 11.475], [8.17, 12.586, 12.666], [4.154, 14.707, 8.746], [14.7, 4.329, 0.799], [12.37, 8.689, 11.161], [5.91, 3.237, 14.522], [10.101, 7.59, 2.264], [14.211, 7.814, 9.948], [12.096, 14.815, 5.355], [11.494, 1.101, 7.324]], "Si": [[0.022, 12.023, 9.324], [1.876, 12.063, 2.159], [4.283, 0.094, 12.386], [1.462, 13.586, 11.9], [4.522, 12.844, 3.228], [7.006, 13.133, 4.888], [14.509, 9.361, 8.235], [6.666, 1.435, 13.309]], "Te": [[14.696, 2.481, 2.642], [6.72, 8.584, 0.447], [9.016, 0.848, 0.82], [12.769, 4.786, 10.338], [1.768, 6.945, 6.18], [0.744, 12.899, 5.742], [7.99, 4.621, 14.311], [13.341, 14.075, 0.983], [10.497, 11.732, 12.254], [10.8, 9.086, 6.102], [13.619, 9.121, 1.254], [8.557, 1.729, 3.979], [12.942, 4.504, 5.369], [11.995, 2.658, 13.687]]}}, "run_times": ["melt and quench on a learned NEP in LAMMPS, and an anneal on PET-MAD-S 1.6, 6 runs (100 atoms): 702 to 787 s each on 4 vCPUs (Intel Xeon).", "r²SCAN+rVV10 relaxation in VASP, 6 runs (100 atoms): 782 to 2,521 s each on 16 vCPUs (AMD EPYC, Intel Xeon).", "r²SCAN response to a field in VASP, 3 runs (100 atoms): 1,576 to 1,859 s each on 16 vCPUs (AMD EPYC, Intel Xeon).", "r²SCAN+rVV10 force constants in VASP, 3 runs (100 atoms): 444 to 662 s each on 16 vCPUs (Intel Xeon).", "r²SCAN+rVV10 elastic constants in VASP, 5 runs (100 atoms): 846 to 1,295 s each on 16 vCPUs (AMD EPYC, Intel Xeon).", "HSE06 levels in VASP, 4 runs (100 atoms): 185 to 1,185 s each on 16 vCPUs (AMD EPYC, Intel Xeon).", "r²SCAN optical spectrum in VASP, 4 runs (100 atoms): 436 to 627 s each on 16 vCPUs (AMD EPYC, Intel Xeon).", "r²SCAN response to a field in VASP, with no result: 81 s on 16 vCPUs (Intel Xeon).", "r²SCAN+rVV10 elastic constants in VASP, with no result: 908 s on 16 vCPUs (AMD EPYC)."]}